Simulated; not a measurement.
{"formula": "NbCo4Cu", "space_group": "F-43m", "property": "Bader charges", "method": {"name": "r²SCAN, with Bader's analysis of the density", "program": "our DFT code", "known_error": "In our tests on over 100 crystals, our DFT code's and VASP's mean charges of an element differed by 0.01 e in the median, and by about 0.3 e at most, in perchlorates, where our DFT code's match a calculation with all the electrons."}, "notes": ["A Bader charge is not an oxidation state: in a salt it's usually smaller, and in an alloy it also counts how the atoms share the space.", "Our own script averages the atoms' charges, and gives any maximum of the density on a bond between two like atoms of a non-metal or metalloid to those atoms.", "Electrons between the atoms, as in an electride, count as an atom's unless the density has a maximum there.", "The remaining notes are on the crystal's structure and ground state.", "r²SCAN puts the magnetic metals Cr, Fe and Co too low in energy beside many of their compounds, so one that has been made can seem unstable, most of all where that element is among its competing phases.", "r²SCAN can give a metal moments that are too large, or that the real one lacks, and can choose the wrong order."], "structure": {"cell": {"a": 6.632}, "sites": [["Nb", "4a", 0, 0, 0], ["Co", "16e", 0.625, 0.625, 0.625], ["Cu", "4c", 0.25, 0.25, 0.25]], "relaxed_in": "r²SCAN", "starting_structure": "a calculated one from the Alexandria database"}, "values": {"mean_charges_e": {"Nb": 1.21, "Co": -0.28, "Cu": -0.11}, "mean_basin_volumes_Å3": {"Nb": 13.6, "Co": 11.7, "Cu": 12.5}}, "ground_state": {"method": "r²SCAN", "program": "our DFT code", "energy_above_hull_meV_per_atom": 62, "magnetic_order": "ferrimagnetic"}, "run_times": {"this_property": ["Our DFT code, r²SCAN single point with Bader charges (6 atoms, 12×12×12 k-mesh, spin-polarised): 54 s on 4 vCPUs (Intel Xeon)."]}}